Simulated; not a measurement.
{"formula": "LaV2Fe9", "space_group": "R-3m", "property": "magnetic moments under pressure", "method": {"name": "r²SCAN, from cells of slightly less and more volume with the shape and atoms relaxed, at 0 K", "program": "dft", "known_error": "In our tests of r²SCAN on three strongly magnetic metals, the net moment's fall with pressure was within 12% of the measured one in two of them, but three times too small in YFe₂, and in 29 crystals whose d ln m/d ln V was 1 or more, another meta-GGA found no magnetic order in half, and typically differed by a factor of two in the rest."}, "notes": ["The remaining notes are on the crystal's structure and ground state.", "r²SCAN puts the magnetic metals Cr, Fe and Co too low in energy beside many of their compounds, so one that has been made can seem unstable, most of all where that element is among its competing phases.", "r²SCAN can give a metal moments that are too large, or that the real one lacks, and can choose the wrong order."], "structure": {"cell": {"a": 4.983, "c": 23.734}, "sites": [["La", "3a", 0, 0, 0], ["V", "6c", 0, 0, 0.1457], ["Fe", "3b", 0, 0, 0.5], ["Fe", "6c", 0, 0, 0.3331], ["Fe", "18h", 0.1662, 0.8338, 0.2456]], "relaxed_in": "r²SCAN", "starting_structure": "a guess, made by putting other elements into a known structure and scaling its cell"}, "values": {"log_moment_slope_with_log_volume": 0.78, "hydrostatic_bulk_modulus_GPa": 124}, "ground_state": {"method": "r²SCAN", "program": "dft", "energy_above_hull_meV_per_atom": 163, "magnetic_order": "ferrimagnetic"}, "notes_on_the_results": {"notes": ["With 2% less and more volume (steps of 0.02 in ln V), and the shape and atoms relaxed, in the same magnetic order, the pressure changes by +2.60 and −2.37 GPa, which is a bulk modulus of 124 GPa. Each 1% of volume changes a by 0.37% and c by 0.26%.", "The integral of the spin density's size, which is 2.65 μB per atom, changes by −1.57% when squeezed and by +1.55% when stretched, so d ln m/d ln V is 0.78. The net moment changes by −0.075 and +0.079 μB per formula unit."]}, "run_times": {"this_property": ["r²SCAN relaxation in a fixed cell, 5 runs (12 atoms, 500 k-points, spin-polarised): from 28 s (2 steps) to 43 s (4 steps) on 16 vCPUs (Intel Xeon), summing to 2.7 min."]}}